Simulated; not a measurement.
{"formula": "YPdCuGe2", "space_group": "I-4m2", "property": "optical response and colour of a metal", "method": {"name": "r²SCAN", "program": "dft", "known_error": "In our tests on 21 metals, its reflectance near 633 nm missed the measured one by 4 percentage points in the median, but by 19 to 28 in copper, TiN and AuAl₂, and in an earlier test by 38 in VN."}, "notes": ["The spectrum is that of independent particles, without local fields or spin–orbit coupling. The free electrons' damping isn't calculated, but taken as 0.1 eV. The transitions between bands are smeared by 0.1 eV, and their lifetimes, which would smooth peaks and dips, are left out.", "A reflectance is a flat surface's at normal incidence, and the colour is that of its mirror reflection in daylight. They and ε are means over polarisations. The film is free-standing and has that mean ε, and the sunlight is AM1.5G. The sphere is far smaller than the wavelength, and a value for a range is a mean over photon energy.", "r²SCAN puts the filled d bands of Cu too high, so any transitions from them begin too low, in a true metal by some tenths of an eV.", "The lowest plasmon is taken as the first energy at which ε₁ rises through zero with an ε₂ under 2, or under 5 if that zero is sharp. The strongest peak of energy loss can lie far higher. Over 8 eV ε₁ often grazes zero, so the plasmon can be many eV wide, and another zero could have counted. Its energy hasn't been tested against measurement."], "structure": {"cell": {"a": 4.108, "c": 10.349}, "sites": [["Y", "2a", 0, 0, 0], ["Pd", "2c", 0, 0.5, 0.25], ["Cu", "2d", 0, 0.5, 0.75], ["Ge", "4e", 0, 0, 0.3823]], "relaxed_in": "r²SCAN", "starting_structure": "a calculated one from the Open Quantum Materials Database"}, "values": {"unscreened_plasma_energy_of_free_electrons_eV": 5.45, "least_unscreened_plasma_energy_over_polarisations_eV": 4.86, "polarisation_of_plasmon_and_onset": "along c", "lowest_plasmon_eV": 15.62, "interband_onset_eV": null, "reflectance_percent": {"450 nm": 43, "550 nm": 46, "633 nm": 50, "650 nm": 50}, "permittivity_at_633_nm": {"ε1": -1.2, "ε2": 15}, "interband_ε2": {"0.5 eV": 19, "0.75 eV": 21, "1 eV": 28, "1.25 eV": 16, "1.5 eV": 13, "2 eV": 14, "3 eV": 11, "5 eV": 8.6}, "plasmonic_quality_−ε1/ε2_at_633_nm": 0.08, "colour_CIELAB": {"L*": 74, "a*": 3, "b*": 4, "C*": 5}, "sunlight_absorbed_by_an_opaque_piece_percent": 44, "daylight_through_a_10_nm_film_percent": 35, "width_of_hyperbolic_range_eV": 0.0, "absorption_of_a_small_sphere_in_water_um2_per_um3": {"400 to 700 nm": 19, "700 to 1350 nm": 7.6}, "mean_interband_ε2_from_800_to_2500_nm": 20}, "ground_state": {"method": "r²SCAN", "program": "dft", "energy_above_hull_meV_per_atom": 0, "magnetic_order": "none"}, "notes_on_the_results": {"notes": ["The free electrons' plasma energy is 5.45 eV (4.9 across c and 6.5 along c). The plasmon is given for light polarised along c, where the crystal conducts best. That polarisation's ε₁ first rises through zero at 3.62 eV, but with an ε₂ of 8.4 that is too damped to count as a plasmon. The lowest zero that is sharp, or has little loss, is the plasmon at 15.62 eV.", "Up to 8 eV, the mean ε₂ of the transitions between bands has a local peak of 29 at 0.9 eV. For light polarised along c, the ε₂ of the transitions between bands is already over 1 at 0.3 eV, the lowest energy that is looked at, so no onset is given. A clear window, in which it stays under 1 just above the plasmon, is looked for only where the plasmon lies under 5 eV.", "At 633 nm, depending on the polarisation, it reflects 48% across c and 54% along c, a contrast of 6 points.", "The absorption of a small sphere of it in water has no strong, clear peak between 0.5 and 5 eV, but rises to 52 μm² per μm³ by 5 eV. The sphere's plasmon needs ε₁ near −3.5 and a small ε₂.", "From 2.12 eV to 3.62 eV, ε₁ is negative for one polarisation and positive for another, and that is the widest of several such stretches. But to count as hyperbolic it has to be larger in size than ε₂ in both, and no such range is 0.05 eV wide. Within that stretch it comes nearest at 2.38 eV, where ε is 2.1 + 11i across c and −2.3 + 12i along c."]}, "run_times": {"this_property": ["r²SCAN single point with independent-particle optics (5 atoms, 864 k-points, 76 bands, k·p interpolation between the k-points): 67 s on 4 vCPUs (AMD EPYC)."]}}